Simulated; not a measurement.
{"formula": "LaY2Ru", "space_group": "Pnma", "property": "electric field gradients and quadrupole couplings", "method": {"name": "r²SCAN", "program": "dft", "known_error": "In our tests on 74 crystals, none a known magnet or with a U, 83 quadrupole couplings lay typically 10% from the measured ones, but small ones can be far off, and in four salts with nearly degenerate d orbitals Fe's Mössbauer splittings were mostly 1.6 to 3 times too large."}, "notes": ["The gradients are for atoms at rest. Vzz is the tensor's principal value of largest size. A coupling is the size of eQVzz/h, for the isotope's tabulated quadrupole moment Q (Stone, IAEA, INDC(NDS)-0833, 2021).", "The gradients are those of the magnetic state, whose order, uneven filling of the orbitals or slight distortion can give a site a gradient or an asymmetry that the structure's symmetry forbids. Where it makes a site's atoms differ, the largest is given. An NQR line leaves out the hyperfine field of that order, which would split it."], "caution": "Some of these results are doubtful; see the notes after them.", "structure": {"cell": {"a": 7.242, "b": 9.536, "c": 6.574}, "sites": [["La", "4c", 0.0607, 0.25, 0.1288], ["Y", "8d", 0.1697, 0.067, 0.6719], ["Ru", "4c", 0.3727, 0.25, 0.9679]], "relaxed_in": "r²SCAN", "starting_structure": "a calculated one from the Alexandria database"}, "values": {"sites": {"La": {"Vzz_1e21_V_per_m2": 18.3, "asymmetry": 0.39, "Vzz_axis": "towards a neighbouring Ru", "isotope": "139La", "quadrupole_coupling_size_MHz": 90.9, "highest_NQR_line_MHz": 19.2}, "Y": {"Vzz_1e21_V_per_m2": -6.18, "asymmetry": 0.65}, "Ru": {"Vzz_1e21_V_per_m2": 11.8, "asymmetry": 0.05, "isotope": "101Ru", "quadrupole_coupling_size_MHz": 131, "highest_NQR_line_MHz": 39.4}}}, "ground_state": {"method": "r²SCAN", "program": "dft", "energy_above_hull_meV_per_atom": 0, "magnetic_order": "ferromagnetic", "kind_of_order_is_decided_in_this_method": false}, "notes_on_the_results": {"notes": ["At Y and Ru, a coarser mesh of k-points may change the gradient by up to a quarter, or by 0.04 × 10²¹ V/m² where it is small.", "The remaining notes are on the crystal's structure and ground state.", "DFT often gives a metal weak moments that the real one lacks, so this one's may not be real."]}, "run_times": {"this_property": ["r²SCAN single point with electric field gradients, 2 runs (16 atoms, spin-polarised): 66 s (200 k-points) and 2.0 min (420 k-points) on 16 vCPUs (AMD EPYC)."]}}